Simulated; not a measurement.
{"formula": "CrB", "space_group": "Pnma", "property": "altermagnetism and spin splitting", "method": {"name": "r²SCAN", "program": "dft", "known_error": "Its classing of a given order agreed with a second analysis for all 137 antiferromagnets in our tests, so it is as sure as the calculated order and structure."}, "notes": ["In the calculated order, spins are opposed in half of the Cr–Cr pairs at 2.63 Å and in half at 2.69 Å. The real crystal's pattern can be another.", "The remaining notes are on the crystal's structure and ground state.", "r²SCAN puts the magnetic metals Cr, Fe and Co too low in energy beside many of their compounds, so one that has been made can seem unstable, most of all where that element is among its competing phases.", "r²SCAN can give a metal moments that are too large, or that the real one lacks, and can choose the wrong order."], "caution": "The crystal's structure or ground state is in some doubt; see the notes after the results.", "structure": {"cell": {"a": 5.481, "b": 2.928, "c": 4.202}, "sites": [["Cr", "4c", 0.1753, 0.25, 0.1228], ["B", "4c", 0.035, 0.25, 0.6104]], "relaxed_in": "r²SCAN", "starting_structure": "a calculated one from the Alexandria database"}, "values": {"is_altermagnet": false, "largest_spin_moment_within_a_sphere_μB": 1.07}, "ground_state": {"method": "r²SCAN", "program": "dft", "energy_above_hull_meV_per_atom": 32, "magnetic_order": "antiferromagnetic"}, "notes_on_the_results": {"notes": ["It isn't an altermagnet, since a translation takes one spin's atoms to the other's, which makes the two spins' bands the same at every k-point. None of the orders that were searched is one.", "The remaining notes are on the crystal's structure and ground state.", "The crystal lies 32 meV per atom above another structure of this formula, one from the Materials Project in space group I4_1/amd.", "In its magnetic order, a distortion strains the crystal by up to 0.3%, which is averaged out in the structure that is given."]}}